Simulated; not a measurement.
{"formula": "MgAuSn", "space_group": "F-43m", "property": "phonon spectrum", "method": {"name": "harmonic phonons by finite displacements in r²SCAN", "program": "The DFT code for the forces and phonopy 4.13 for the interpolation, with our own scripts for the force constants and sums", "known_error": "In our tests on crystals that r²SCAN makes metals without moments, the entropy at 298 K was typically 2% from the measured one and at worst 13% too low (13 crystals), the highest optical frequency at Γ, without any longitudinal shift, typically 4% and at worst 14% (14), and the zone's boundary wasn't tested."}, "notes": ["The force constants are from frozen waves at 6 distinct wavevectors, on a superlattice that is at least 12 Å across.", "The electrons are smeared by 0.15 eV, which weakens any anomaly that comes from the Fermi surface.", "The sums over the modes are given whether or not the crystal survives to each temperature, and leave out anharmonicity, thermal expansion and the electrons' part.", "The k-points can move a metal's low modes far: in our tests a denser mesh raised one by half in one metal, and made a large imaginary one real in another.", "An instability that the Fermi surface causes between the calculated wavevectors could be missed, as could a weak one to a uniform strain.", "The Debye temperature is that of a Debye spectrum with the same mean frequency, and can lie far from the usual one, which rests on the sound waves.", "The dispersion's lines are in the reciprocal axes of the conventional cell, and run from Γ up to the wave that doubles the primitive cell. A point with * is interpolated, which is least sure for the lowest branches, and can make a real mode imaginary.", "The values leave out spin–orbit coupling."], "structure": {"cell": {"a": 6.439}, "sites": [["Mg", "4a", 0, 0, 0], ["Au", "4c", 0.25, 0.25, 0.25], ["Sn", "4b", 0.5, 0.5, 0.5]], "relaxed_in": "r²SCAN", "starting_structure": "a measured one from the Crystallography Open Database"}, "values": {"has_imaginary_modes": false, "highest_frequency_cm-1": 226, "optical_frequencies_at_gamma_cm-1": [130, 130, 130, 208, 208, 208], "frequencies_at_zone_boundary_cm-1": {"L": [50, 50, 94, 134, 134, 138, 209, 209, 218], "X": [69, 69, 101, 108, 117, 117, 219, 220, 220]}, "dispersion_cm-1": {"(ζ, 0, 0)": {"ζ = 0": [0, 0, 0, 130, 130, 130, 208, 208, 208], "ζ = 1/4*": [26, 26, 46, 129, 129, 131, 207, 210, 210], "ζ = 1/2": [48, 48, 77, 125, 125, 126, 209, 215, 215], "ζ = 3/4*": [63, 63, 94, 115, 120, 120, 216, 219, 219], "ζ = 1": [69, 69, 101, 108, 117, 117, 219, 220, 220]}, "(ζ, ζ, 0)": {"ζ = 0": [0, 0, 0, 130, 130, 130, 208, 208, 208], "ζ = 1/4*": [31, 36, 62, 126, 130, 131, 207, 210, 212], "ζ = 1/2": [52, 64, 86, 116, 131, 137, 208, 214, 220], "ζ = 3/4*": [66, 76, 87, 111, 124, 133, 217, 218, 222], "ζ = 1": [69, 69, 101, 108, 117, 117, 219, 220, 220]}, "(ζ, ζ, ζ)": {"ζ = 0": [0, 0, 0, 130, 130, 130, 208, 208, 208], "ζ = 1/8*": [21, 21, 42, 129, 130, 130, 208, 208, 210], "ζ = 1/4*": [36, 36, 74, 128, 131, 131, 209, 209, 213], "ζ = 3/8*": [46, 46, 90, 133, 133, 133, 209, 209, 216], "ζ = 1/2": [50, 50, 94, 134, 134, 138, 209, 209, 218]}}, "density_of_states": {"bin_width_cm-1": 20, "percent_of_modes": [0, 2, 10, 12, 9, 8, 25, 0, 0, 0, 28, 5]}, "mean_frequency_cm-1": 136, "mean_frequency_by_element_cm-1": {"Mg": 205, "Au": 86, "Sn": 118}, "debye_temperature_of_the_mean_frequency_K": 261, "widest_gap_cm-1": 66, "branch_groups": [{"branches": 3, "range_cm-1": [0, 101], "kinetic_energy_percent": {"Au": 77, "Sn": 20}}, {"branches": 3, "range_cm-1": [108, 141], "kinetic_energy_percent": {"Sn": 75, "Au": 19}}, {"branches": 3, "range_cm-1": [207, 226], "kinetic_energy_percent": {"Mg": 91}}], "zero_point_energy_meV_per_atom": 25.3, "vibrational_free_energy_meV_per_atom": {"50 K": 24, "100 K": 19, "200 K": -5, "298 K": -40, "600 K": -192, "1000 K": -454}, "vibrational_entropy_J_per_K_mol_atoms": {"50 K": 5.7, "100 K": 15.4, "200 K": 29.8, "298 K": 39.1, "600 K": 56.1, "1000 K": 68.8}, "isochoric_heat_capacity_J_per_K_mol_atoms": {"50 K": 9.9, "100 K": 18.0, "200 K": 22.7, "298 K": 23.9, "600 K": 24.7, "1000 K": 24.8}, "isochoric_specific_heat_at_298_K_J_per_g_K": 0.211, "mean_on_site_force_constant_N_per_m": {"Mg": 62, "Au": 103, "Sn": 106}, "rms_displacement_along_one_axis_at_298_K_Å": {"Mg": 0.107, "Au": 0.094, "Sn": 0.089}, "rms_displacement_along_one_axis_at_0_K_Å": {"Mg": 0.061, "Au": 0.035, "Sn": 0.037}}, "ground_state": {"method": "r²SCAN", "program": "dft", "energy_above_hull_meV_per_atom": 0, "magnetic_order": "none"}, "notes_on_the_results": {"notes": ["The zone's boundary is listed only where a wave doubles the cell. The softest mode there has 73% of its kinetic energy on Au and 24% on Sn, and moves the atoms mostly across the wavevector. Au moves furthest."]}, "run_times": {"this_property": ["r²SCAN single point (3 atoms, 3,456 k-points): 16 s on 4 vCPUs (Intel Xeon).", "r²SCAN single point, 14 runs: from 12 s (3 atoms, 3,456 k-points) to 73 s (12 atoms, 864 k-points) on 16 vCPUs (AMD EPYC), summing to 9.6 min.", "phonopy, phonon spectrum and thermal properties from given force constants (3 atoms): 2 s on 4 vCPUs (AMD EPYC).", "phonopy, phonon density of states from given force constants (3 atoms): 2 s on 4 vCPUs (AMD EPYC).", "phonopy, phonon dispersion from given force constants (3 atoms): 2 s on 4 vCPUs (AMD EPYC).", "Together these used 2.6 vCPU-hours."]}}